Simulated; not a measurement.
{"formula": "Cu2ZnGeSe4", "space_group": "I-42m", "property": "Pockels effect", "method": {"name": "r²SCAN perturbation theory for χ⁽²⁾, the Raman tensors, the Born charges and the vibrations at Γ, in a clamped cell at 0 K and at low optical frequency", "program": "The DFT code, with our own scripts for combining those by Veithen, Gonze and Ghosez's formula", "known_error": "The error of these figures isn't known, since our tests against measurement counted no such run."}, "notes": ["The remaining notes are on the crystal's structure and ground state.", "r²SCAN puts Cu's and Ag's filled d levels too high, so such a compound's gap is typically 0.6 to 1.1 eV too narrow, and can close."], "caution": "Some of these results are doubtful; see the notes after them.", "structure": {"cell": {"a": 5.578, "c": 11.192}, "sites": [["Cu", "4d", 0, 0.5, 0.25], ["Zn", "2a", 0, 0, 0], ["Ge", "2b", 0, 0, 0.5], ["Se", "8i", 0.245, 0.245, 0.3709]], "relaxed_in": "r²SCAN", "starting_structure": "a calculated one from the Materials Project"}, "values": {"largest_r_pm_per_V": null, "largest_n3r_pm_per_V": null, "largest_n3r_over_the_permittivity_along_the_field_pm_per_V": null}, "ground_state": {"method": "r²SCAN", "program": "dft", "energy_above_hull_meV_per_atom": 8, "magnetic_order": "none"}, "notes_on_the_results": {"notes": ["This run failed a check, so its figures are only in these notes, as calculated, and aren't given as values. In r²SCAN the gap is only 0.09 eV, which is too small for us to rely on a response of third order. In r²SCAN the least direct gap is only 0.09 eV, which is too small for us to rely on a response of third order. The program's own bound on the numerical error of its third-order response, in r²SCAN, stayed over a quarter of the largest entry on the meshes that were tried. In r²SCAN the gap is only 0.09 eV, which is too small for us to rely on the response to a field. The response to a field didn't converge with the k-points. The DFT code puts the error of ε∞ at 18.", "The electrons' response keeps r²SCAN's own gap, which is about 0.1 eV on its k-mesh, though a mesh can miss the band edges. The cell is clamped, as above its acoustic resonances, so the part that a piezoelectric strain adds is left out.", "r in pm/V, with its electrons' and its ions' parts in brackets, and x, y and z along a, b and c: r₄₁ = +16.6 (+16.2, +0.41), r₆₃ = +15.4 (+14.8, +0.59), and symmetry gives the rest.", "The largest coefficient for any polarisation of the light and direction of the field is 18.7 pm/V, for light polarised at θ = 53° from z and φ = 45° from x, and a field at θ = 58° from z and φ = 45° from x. The clamped permittivity along that field is 15.2.", "Of that coefficient, taken as positive, the electrons give +18.2 pm/V and the ions +0.53. The ions' largest parts come from the vibrations at 191 cm⁻¹ (+1.39 pm/V, with its kinetic energy 55% on Se and 37% on Cu) and 159 cm⁻¹ (−0.32 pm/V, with 48% on Cu, 32% on Zn and 14% on Se).", "The electrons' refractive index n at low frequency is 3.535 for light polarised across c and 3.385 along it. A field E changes the refractive index n by −n³rE/2.", "The product n³r reaches 791 pm/V, for about the same light and field as r.", "The ratio of n³r to the clamped permittivity along the field reaches 52.2 pm/V, for about the same light and field as r.", "The k-points, the basis and the real-space grids leave an error of up to about 410% of the largest entry of χ⁽²⁾ or of the Raman tensors. That is the program's own bound, whose part from the k-points was 2 to 25 times the true error in our tests. Where copper's 3d shell is filled, it lies too high in r²SCAN, which tends to make the gap far too narrow, so the electrons' response may be several times too large."]}, "run_times": {"this_property": ["r²SCAN DFPT Raman tensors and χ⁽²⁾ with their ground state, 2 runs (8 atoms): 5.4 min (4×4×4 k-mesh, 6×6×6 k-mesh for the field's response in a reduced basis) and 53 min (6×6×6 k-mesh, 1,200-point k-mesh for the field's response in a reduced basis) on 16 vCPUs (AMD EPYC).", "r²SCAN DFPT Γ-point phonons, permittivity and Born charges with their ground state (8 atoms, 245 k-points, 672-point k-mesh for the field's response in a reduced basis): 8.9 min on 16 vCPUs (AMD EPYC).", "r²SCAN DFPT permittivity and Born charges with their ground state (8 atoms, 864 k-points, 1,728-point k-mesh for the field's response in a reduced basis): 6.5 min on 16 vCPUs (AMD EPYC).", "Together these used 20 vCPU-hours."]}}